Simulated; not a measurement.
{"formula": "Na3Li3Sc2F12", "space_group": "Ia-3d", "property": "effective masses", "method": {"name": "r²SCAN without spin–orbit coupling or phonons, as the bare bands' conductivity masses, averaged over each edge's carriers at 300 K", "program": "The DFT code and BoltzTraP2 26.3.1"}, "notes": ["The distance to the next band is the least at one k-point, among the states within 0.1 eV of the edge.", "A density-of-states mass gives the effective density of states at 300 K, and can lie under the conductivity mass where a band isn't parabolic.", "The remaining notes are on the crystal's structure and ground state.", "The gap of a halide in r²SCAN is typically 25 to 35% too narrow, by our tests."], "caution": "Some of these results are doubtful; see the notes after them.", "structure": {"cell": {"a": 12.483}, "sites": [["Na", "24c", 0.125, 0, 0.25], ["Li", "24d", 0.375, 0, 0.25], ["Sc", "16a", 0, 0, 0], ["F", "96h", 0.0304, 0.0525, 0.6496]], "relaxed_in": "r²SCAN", "starting_structure": "a measured one from the Crystallography Open Database"}, "values": {"electron_mass_mₑ": 39, "electron_density_of_states_mass_mₑ": 13, "effective_density_of_conduction_states_at_300_K_per_cm3": 1.2e+21, "conduction_bottom_at": "Γ", "distance_to_the_next_conduction_band_eV": 0.0, "hole_mass_mₑ": 11, "hole_density_of_states_mass_mₑ": 10, "effective_density_of_valence_states_at_300_K_per_cm3": 8.4e+20, "valence_top_at": "H", "distance_to_the_next_valence_band_eV": 0.0}, "ground_state": {"method": "r²SCAN", "program": "dft", "energy_above_hull_meV_per_atom": 0, "magnetic_order": "none"}, "notes_on_the_results": {"notes": ["Two bands meet at the valence top, to within 5 meV.", "The interpolation failed our checks on a uniform k-mesh of 64 points, so these masses are from one of 216, with any finer points near the band edges.", "A check of the slopes at some points suggests that the interpolation makes the electrons about 10% too heavy."], "on_the_method": {"known_error": "We have no test on bands as narrow as its electrons' and holes', whose masses depend strongly on the functional, and whose real carriers often hop as small polarons."}}, "run_times": {"this_property": ["r²SCAN single point with band energies, 14 runs (80 atoms, 3×3×3 k-mesh): from 7 s (bands at 2 k-points) to 3.0 min (bands at 160 k-points) on 16 vCPUs, summing to 18 min.", "BoltzTraP2, band interpolation and Boltzmann transport, 2 runs (80 atoms, 66 bands): 7 s (28 irreducible k-points) and 8 s (110 irreducible k-points) on 4 vCPUs (Intel Xeon).", "Together these used 4.7 vCPU-hours."]}}